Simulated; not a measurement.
{"formula": "CuAg6", "space_group": "C2/m", "property": "Bader charges", "method": {"name": "r²SCAN, with Bader's analysis of the density", "program": "our DFT code", "known_error": "In our tests on over 100 crystals, our DFT code's and VASP's mean charges of an element differed by 0.01 e in the median, and by about 0.3 e at most, in perchlorates, where our DFT code's match a calculation with all the electrons."}, "notes": ["A Bader charge is not an oxidation state: in a salt it's usually smaller, and in an alloy it also counts how the atoms share the space.", "Our own script averages the atoms' charges, and gives any maximum of the density on a bond between two like atoms of a non-metal or metalloid to those atoms.", "Electrons between the atoms, as in an electride, count as an atom's unless the density has a maximum there."], "caution": "The crystal's structure or ground state is in some doubt; see the notes after the results.", "structure": {"cell": {"a": 9.566, "b": 2.872, "c": 8.42, "beta": 93.98}, "sites": [["Cu", "2a", 0, 0, 0], ["Ag", "4i", 0.1396, 0, 0.5698], ["Ag", "4i", 0.299, 0, 0.1356], ["Ag", "4i", 0.4226, 0, 0.7297]], "relaxed_in": "r²SCAN", "starting_structure": "a calculated one from the Open Quantum Materials Database"}, "values": {"mean_charges_e": {"Cu": 0.11, "Ag": -0.02}, "mean_basin_volumes_Å3": {"Cu": 13.2, "Ag": 17.0}}, "ground_state": {"method": "r²SCAN", "program": "our DFT code", "energy_above_hull_meV_per_atom": 49, "magnetic_order": "none"}, "notes_on_the_results": {"notes": ["The remaining notes are on the crystal's structure and ground state.", "Another structure of this formula, one from OQMD in space group I4/mmm, lies 10 meV per atom below the crystal."]}, "run_times": {"this_property": ["Our DFT code, r²SCAN single point with Bader charges (7 atoms, 768 k-points): 75 s on 4 vCPUs (Intel Xeon)."]}}